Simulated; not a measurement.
{"formula": "InGeS3", "space_group": "P-31m", "property": "Seebeck coefficient against doping and temperature", "of": {"carriers": "electrons"}, "method": {"name": "Boltzmann equation at a constant relaxation time, on HSE06's bands with spin–orbit coupling, as our own script fitted them to its levels and r²SCAN's", "program": "The DFT code and BoltzTraP2 26.3.1"}, "notes": ["BoltzTraP2 interpolated the bands from 203 k-points that symmetry leaves distinct, and misses further points near the edges by about 1 meV.", "Each mass is that of one parabolic band with as many electrons and the same conductivity or Seebeck coefficient.", "The values without an axis are for grains of all orientations side by side.", "While one sign of carrier conducts, the coefficient depends on how the relaxation time changes with energy, and not on its length. The second set of values has scattering in proportion to the density of states, which in doped crystals missed measurements by more, nearly always falling short, and sometimes had the wrong sign.", "Doping only moves the Fermi level in the static crystal's bands, which is crude at 10²¹ per cm³. Phonon drag and polarons are left out, and whether the crystal can be so doped or so heated isn't calculated.", "The remaining notes are on the crystal's structure and ground state.", "The gap in r²SCAN+rVV10 is typically 20 to 30% too narrow, by our tests."], "caution": "Some of these results are doubtful; see the notes after them.", "structure": {"cell": {"a": 6.298, "c": 6.549}, "sites": [["In", "2c", "1/3", "2/3", 0], ["Ge", "2e", 0, 0, 0.1782], ["S", "6k", 0.3433, 0, 0.2581]], "relaxed_in": "r²SCAN+rVV10", "starting_structure": "a calculated one from the Alexandria database"}, "values": {"net_doping_per_cm3": [1e+18, 1e+19, 1e+20, 1e+21], "seebeck_coefficient_microvolt_per_K": {"300 K": [-293, -121, -32, null], "600 K": [-383, -195, -63, null], "900 K": [-439, -246, -95, null]}, "seebeck_coefficient_with_scattering_by_density_of_states_microvolt_per_K": {"300 K": [-244, -84, -13, null], "600 K": [-331, -147, -29, null], "900 K": [-382, -192, -45, null]}, "seebeck_coefficient_by_axis_microvolt_per_K": {"a": {"300 K": [-293, -120, -32, null], "600 K": [-383, -195, -63, null], "900 K": [-439, -247, -95, null]}, "c": {"300 K": [-293, -121, -32, null], "600 K": [-383, -195, -62, null], "900 K": [-439, -246, -94, null]}}, "conductivity_over_relaxation_time_1e18_per_ohm_m_s": {"300 K": [0.13, 1.3, 10, null], "600 K": [0.12, 1.2, 10, null], "900 K": [0.12, 1.2, 9.9, null]}, "conductivity_over_relaxation_time_by_axis_1e18_per_ohm_m_s": {"a": {"300 K": [0.15, 1.4, 12, null], "600 K": [0.14, 1.4, 11, null], "900 K": [0.13, 1.3, 11, null]}, "c": {"300 K": [0.1, 1.0, 8.1, null], "600 K": [0.098, 0.95, 8.0, null], "900 K": [0.092, 0.9, 7.7, null]}}, "fermi_level_above_the_conduction_band_bottom_eV": {"300 K": [-0.02, 0.07, 0.33, null], "600 K": [-0.1, 0.04, 0.32, null], "900 K": [-0.2, -0.01, 0.3, null]}, "conductivity_mass_in_electron_masses": {"300 K": [0.21, 0.22, 0.27, null], "600 K": [0.23, 0.23, 0.27, null], "900 K": [0.24, 0.24, 0.28, null]}, "seebeck_mass_in_electron_masses": {"300 K": [0.21, 0.21, 0.23, null], "600 K": [0.21, 0.21, 0.23, null], "900 K": [0.22, 0.22, 0.24, null]}, "highest_power_factor_over_relaxation_time_1e10_W_per_m_K2_s": {"300 K": 1.9, "600 K": 5.1, "900 K": 9.3}, "doping_at_that_power_factor_per_cm3": {"300 K": 8e+18, "600 K": 2e+19, "900 K": 2e+20}, "seebeck_coefficient_at_that_power_factor_microvolt_per_K": {"300 K": -133, "600 K": -136, "900 K": -69}, "with_a_coefficient_of_at_least_100_microvolt_per_K": {"highest_power_factor_over_relaxation_time_1e10_W_per_m_K2_s": {"900 K": 9.2}, "doping_at_that_power_factor_per_cm3": {"900 K": 5e+19}, "seebeck_coefficient_at_that_power_factor_microvolt_per_K": {"900 K": -131}}, "gap_of_these_bands_eV": 1.91}, "ground_state": {"method": "r²SCAN+rVV10", "program": "dft", "energy_above_hull_meV_per_atom": 6, "magnetic_order": "none"}, "notes_on_the_results": {"notes": ["The bands are r²SCAN's, corrected by a fit to HSE06's own levels at 37 k-points. Near the edges the fit misses a point that is left out of it by about 2 meV, on average.", "The bands have a gap of 1.91 eV, against a gap of 1.47 eV in r²SCAN with spin–orbit coupling.", "Within 0.3 eV of their bottom, the conduction bands have minima at Γ (one valley).", "A null Seebeck coefficient at one doping is where the Fermi level would lie over 0.5 eV beyond the gap, which wasn't calculated.", "The highest power factor is sought among the dopings of 10¹⁷ to 10²¹ per cm³ that give the coefficient the carriers' own sign, and leave the Fermi level within 0.5 eV of the gap. At 900 K it is still rising at one of those limits. At 900 K its coefficient is under 100 μV/K in size, so the carriers' own conduction of heat would leave a poor thermoelectric.", "The remaining notes are on the crystal's structure and ground state.", "The crystal lies 6 meV per atom above another structure of this formula, one from our own calculations in space group R-3."], "on_the_method": {"known_error": "In our only tests with gaps over 1 eV in r²SCAN, on three oxides and TiCoSb, whose gaps reach 2.2 eV, it fell short of all 14 measured coefficients, typically by a third."}}, "run_times": {"this_property": ["r²SCAN single point, 2 runs (10 atoms): 7 s (4×4×4 k-mesh) and 10 s (192 k-points) on 4 vCPUs (AMD EPYC).", "r²SCAN single point with band energies, 2 runs (10 atoms, 4×4×4 k-mesh): 9 s (bands at 15 k-points) and 14 s (bands at 63 k-points) on 4 vCPUs (AMD EPYC).", "r²SCAN+SOC single point with band energies, 6 runs (10 atoms, 4×4×4 k-mesh): from 7 s (bands at 7 k-points) to 23 s (bands at 120 k-points) on 16 vCPUs (AMD EPYC), summing to 75 s.", "Gaussian-process model of a hybrid's correction to the bands, 3 runs: 1 s each on 4 vCPUs (AMD EPYC), summing to 3 s.", "HSE06+SOC single point with band energies, 2 runs (10 atoms, 3×3×3 k-mesh, light settings): 89 s (bands at 12 k-points) and 1.7 min (bands at 18 k-points) on 16 vCPUs (AMD EPYC).", "BoltzTraP2, band interpolation and Boltzmann transport (10 atoms, 7 bands, 203 irreducible k-points): 4 s on 4 vCPUs (AMD EPYC).", "BoltzTraP2, band interpolation and search for valleys (10 atoms, 7 bands, 203 irreducible k-points): 2 s on 4 vCPUs (AMD EPYC).", "Together these used 74 vCPU-minutes."]}}